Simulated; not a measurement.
{"formula": "Zr5Au4In", "space_group": "P4/mmm", "property": "relaxed structure and formation energy", "method": {"name": "r²SCAN", "program": "our DFT code", "known_error": "On alloys and other crystals with few anions or none in our tests, it missed measured formation enthalpies by 0.05 eV per atom and volumes by 1.5% on average. Its competing phases and elements may have used any of our builds. Put on one zero, their energies agreed within 0.13 meV per atom in nine of ten, but about one magnetic run in fifty ended in another state."}, "notes": ["A learned potential took the relaxation's first steps, and DFT finished it. No distortion of lower symmetry was looked for, except any that an order of spins or orbitals brings, so the crystal may be unstable against one.", "The values with spin–orbit coupling rest on a further run, with no atom moved and the spins started along c. All the others leave it out. In our tests on six compounds, our DFT code and VASP differed by 0.01 eV per atom on average in the coupling's effect on the formation energy.", "The hull is built from a list of measured and predicted phases of these elements, in the same method. Most of those were relaxed by a learned potential and then loosely by DFT, which in a few left the potential's cell as it was.", "In our tests the cohesive energies of 22 transition metals missed by 0.4 eV per atom on average, and a compound carries its elements' errors in proportion.", "The states at the Fermi level are averaged over about 0.1 eV.", "A label such as Zr1 counts that element's sites, in the structure's order.", "The formation energy is relative to ω-Zr (lower in r²SCAN than its usual form), fcc Au and tetragonal In.", "Our list of phases has no other structure of this formula, so none was compared."], "caution": "Some of these results are doubtful; see the notes after them.", "values": {"formation_energy_eV_per_atom": -0.509, "energy_above_hull_meV_per_atom": 57, "cohesive_energy_eV_per_atom": 4.96, "band_gap_eV": 0.0, "states_at_fermi_level_per_eV_per_atom": 0.87, "unenhanced_sommerfeld_coefficient_mJ_per_K2_per_mol_of_atoms": 2.06, "density_g_per_cm3": 11.25, "volume_Å3_per_atom": 20.06, "magnetic_order": "ferrimagnetic", "kind_of_order_is_decided_in_this_method": false, "net_moment_μB_per_formula_unit": 0.01, "formation_energy_with_spin_orbit_eV_per_atom": -0.541, "band_gap_with_spin_orbit_eV": 0.0, "states_at_fermi_level_with_spin_orbit_per_eV_per_atom": 0.86, "dimensions_of_bonding": 3, "is_polar": false, "nearest_neighbours_Å": {"Zr–Au": 2.98, "In–In": 3.12}, "neighbours": {"Zr1": "8 Au at 2.99 Å and 4 Zr at 3.12 Å [cuboctahedron]", "Zr2": "8 Au at 2.99 Å and 4 Zr at 3.12 Å [cuboctahedron]", "Zr3": "4 Au at 2.98 Å, 4 Zr at 3.12 Å and 4 In at 3.14 Å [cuboctahedron]", "Au1": "8 Zr at 2.99 Å and 4 Au at 3.12 Å [cuboctahedron]", "Au2": "8 Zr (4 at 2.98 and 4 at 2.99 Å) and 4 Au at 3.12 Å [cuboctahedron]", "In": "4 In at 3.12 Å and 8 Zr at 3.14 Å [cuboctahedron]"}, "lowest_mixture_of_other_formulas": [{"formula": "ZrAu", "space_group": "P4/nmm", "share_of_atoms": 0.64, "formation_energy_eV_per_atom": -0.599, "structure_is_by_analogy": true}, {"formula": "Zr2Au2In", "space_group": "P4_2/mnm", "share_of_atoms": 0.2, "formation_energy_eV_per_atom": -0.615, "structure_is_from": "the Materials Project"}, {"formula": "Zr5In3", "space_group": "I4/mcm", "share_of_atoms": 0.16, "formation_energy_eV_per_atom": -0.375, "structure_is_by_analogy": true}], "energy_above_that_mixture_meV_per_atom": 57}, "structure": {"cell": {"a": 3.12, "c": 20.6}, "sites": [["Zr", "1a", 0, 0, 0], ["Zr", "2g", 0, 0, 0.1962], ["Zr", "2g", 0, 0, 0.3914], ["Au", "2h", 0.5, 0.5, 0.0979], ["Au", "2h", 0.5, 0.5, 0.2942], ["In", "1d", 0.5, 0.5, 0.5]], "relaxed_in": "r²SCAN", "before_relaxation": {"source": "a calculated one from the Alexandria database", "space_group": "P4/mmm", "cell": {"a": 3.145, "c": 20.547}, "sites": [["Zr", "1a", 0, 0, 0], ["Zr", "2g", 0, 0, 0.1961], ["Zr", "2g", 0, 0, 0.3917], ["Au", "2h", 0.5, 0.5, 0.0979], ["Au", "2h", 0.5, 0.5, 0.2945], ["In", "1d", 0.5, 0.5, 0.5]]}}, "notes_on_the_results": {"notes": ["The magnetic order is undecided, since the lowest states are too close to rank with confidence. DFT often gives a metal weak moments that the real one lacks, so this one's may not be real."]}, "run_times": {"relaxation_and_ground_state": ["The learned potential PET-MAD, first guess at the structure, which DFT may not use (10 atoms): 14 s on 4 vCPUs (AMD EPYC).", "Our DFT code, r²SCAN single point, 11 runs: from 12 s (10 atoms, 196 k-points, light settings) to 78 s (20 atoms, 81 k-points, spin-polarised, light settings) on 4 vCPUs (AMD EPYC), summing to 5.7 min.", "Our DFT code, r²SCAN single point, 5 runs (spin-polarised): from 15 s (20 atoms, 98 k-points, light settings) to 49 s (20 atoms, 128 k-points, light settings) on 16 vCPUs (AMD EPYC), summing to 2.4 min.", "Our DFT code, r²SCAN relaxation, 6 runs: from 9 s (10 atoms, 196 k-points, 5 steps) to 74 s (20 atoms, 242 k-points, spin-polarised, 4 steps) on 16 vCPUs (AMD EPYC), summing to 3.2 min.", "Our DFT code, r²SCAN single point, 2 runs (20 atoms, 81 k-points, spin-polarised, light settings): 77 to 82 s each on 4 vCPUs (AMD EPYC).", "Our DFT code, r²SCAN single point with band energies (10 atoms, 484 k-points, bands at 126 k-points, spin-polarised): 34 s on 16 vCPUs (AMD EPYC).", "Our DFT code, r²SCAN single point with density of states, 2 runs (10 atoms, 98 k-points, 784-point k-mesh for the density of states, spin-polarised): 13 to 23 s each on 16 vCPUs (AMD EPYC).", "Our DFT code, r²SCAN+SOC single point with density of states (10 atoms, 98 k-points, 784-point k-mesh for the density of states): 29 s on 16 vCPUs (AMD EPYC).", "Together these used 2.5 vCPU-hours."]}}